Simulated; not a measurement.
{"formula": "Mg2Zn3SeS4", "space_group": "I-4m2", "property": "Seebeck coefficient against doping and temperature", "of": {"carriers": "electrons"}, "method": {"name": "Boltzmann equation at a constant relaxation time, on r²SCAN's bands with spin–orbit coupling", "program": "The DFT code and BoltzTraP2 26.3.1", "known_error": "In our only tests with gaps over 1 eV in r²SCAN, on three oxides and TiCoSb, whose gaps reach 2.2 eV, it fell short of all 14 measured coefficients, typically by a third."}, "notes": ["BoltzTraP2 interpolated the bands from 131 k-points that symmetry leaves distinct, and misses further points near the edges by about 2 meV.", "Each mass is that of one parabolic band with as many electrons and the same conductivity or Seebeck coefficient.", "The values without an axis are for grains of all orientations side by side.", "While one sign of carrier conducts, the coefficient depends on how the relaxation time changes with energy, and not on its length. The second set of values has scattering in proportion to the density of states, which in doped crystals missed measurements by more, nearly always falling short, and sometimes had the wrong sign.", "The highest power factor is sought among the dopings of 10¹⁷ to 10²¹ per cm³ that give the coefficient the carriers' own sign, and leave the Fermi level within 0.5 eV of the gap.", "Doping only moves the Fermi level in the static crystal's bands, which is crude at 10²¹ per cm³. Phonon drag and polarons are left out, and whether the crystal can be so doped or so heated isn't calculated.", "The remaining notes are on the crystal's structure and ground state.", "The gap in r²SCAN is typically 20 to 30% too narrow, by our tests."], "caution": "Some of these results are doubtful; see the notes after them.", "structure": {"cell": {"a": 3.917, "c": 27.898}, "sites": [["Mg", "4e", 0, 0, 0.1925], ["Zn", "2a", 0, 0, 0], ["Zn", "4e", 0, 0, 0.4066], ["Se", "2c", 0, 0.5, 0.25], ["S", "4f", 0, 0.5, 0.0467], ["S", "4f", 0, 0.5, 0.6403]], "relaxed_in": "r²SCAN", "starting_structure": "a calculated one, made by putting other elements into a structure from the Materials Project or the Crystallography Open Database and relaxing it with the learned potential PET-OMat"}, "values": {"net_doping_per_cm3": [1e+18, 1e+19, 1e+20, 1e+21], "seebeck_coefficient_microvolt_per_K": {"300 K": [-302, -127, -34, null], "600 K": [-392, -203, -66, null], "900 K": [-446, -253, -94, null]}, "seebeck_coefficient_with_scattering_by_density_of_states_microvolt_per_K": {"300 K": [-252, -90, -15, null], "600 K": [-340, -155, -31, null], "900 K": [-391, -199, -48, null]}, "seebeck_coefficient_by_axis_microvolt_per_K": {"a": {"300 K": [-302, -127, -34, null], "600 K": [-392, -204, -67, null], "900 K": [-448, -255, -98, null]}, "c": {"300 K": [-302, -127, -34, null], "600 K": [-391, -202, -63, null], "900 K": [-444, -250, -85, null]}}, "conductivity_over_relaxation_time_1e18_per_ohm_m_s": {"300 K": [0.12, 1.2, 9.8, null], "600 K": [0.12, 1.1, 9.6, null], "900 K": [0.11, 1.1, 9.2, null]}, "conductivity_over_relaxation_time_by_axis_1e18_per_ohm_m_s": {"a": {"300 K": [0.12, 1.2, 10, null], "600 K": [0.12, 1.1, 9.8, null], "900 K": [0.11, 1.1, 9.6, null]}, "c": {"300 K": [0.12, 1.1, 9.4, null], "600 K": [0.11, 1.1, 9.2, null], "900 K": [0.1, 1.0, 8.6, null]}}, "fermi_level_above_the_conduction_band_bottom_eV": {"300 K": [-0.02, 0.07, 0.31, null], "600 K": [-0.1, 0.03, 0.3, null], "900 K": [-0.21, -0.02, 0.29, null]}, "conductivity_mass_in_electron_masses": {"300 K": [0.23, 0.24, 0.29, null], "600 K": [0.24, 0.25, 0.29, null], "900 K": [0.26, 0.26, 0.3, null]}, "seebeck_mass_in_electron_masses": {"300 K": [0.22, 0.23, 0.24, null], "600 K": [0.23, 0.23, 0.24, null], "900 K": [0.23, 0.23, 0.24, null]}, "highest_power_factor_over_relaxation_time_1e10_W_per_m_K2_s": {"300 K": 1.9, "600 K": 5.2, "900 K": 9.1}, "doping_at_that_power_factor_per_cm3": {"300 K": 9e+18, "600 K": 3e+19, "900 K": 4e+19}, "seebeck_coefficient_at_that_power_factor_microvolt_per_K": {"300 K": -134, "600 K": -135, "900 K": -142}, "gap_of_these_bands_eV": 2.93}, "ground_state": {"method": "r²SCAN", "program": "dft", "energy_above_hull_meV_per_atom": 41, "magnetic_order": "none"}, "notes_on_the_results": {"notes": ["The bands have a gap of 2.93 eV, against a gap of 2.96 eV without spin–orbit coupling.", "Within 0.3 eV of their bottom, the conduction bands have minima at Γ (one valley).", "A null Seebeck coefficient at one doping is where the Fermi level would lie over 0.5 eV beyond the gap, which wasn't calculated."]}, "run_times": {"this_property": ["r²SCAN+SOC single point with band energies, 3 runs (10 atoms, 49 k-points): from 13 s (bands at 30 k-points) to 20 s (bands at 77 k-points) on 16 vCPUs (AMD EPYC), summing to 52 s.", "BoltzTraP2, band interpolation and Boltzmann transport (10 atoms, 22 bands, 131 irreducible k-points): 7 s on 4 vCPUs (AMD EPYC).", "BoltzTraP2, band interpolation and search for valleys (10 atoms, 22 bands, 131 irreducible k-points): 4 s on 4 vCPUs (AMD EPYC).", "Together these used 15 vCPU-minutes."]}}